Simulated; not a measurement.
{"material": "amorphous SiO₂/largely crystalline HfO₂ with an oxide layer of 50% Be and 50% Mg, at 10.9×10¹⁴ cations/cm²", "family": "thinner and thicker dipole layers between amorphous silica and largely crystalline hafnia", "design": {"dopant": "Be", "codopant": "Mg", "share": 50, "cations": 12}, "added_cations_1e14_per_cm2": {"Be": 5.44, "Mg": 5.44}, "method": "Learned potentials made this structure. NEP89 quenched the two films, and PET-MAD relaxed them, and then, with every mass set to 25 u, melted the middle of the stack at 5000 K, held it at 3200 K for 4.5 ps, cooled it to 1400 K in 9 ps and then to 100 K, and relaxed it. r²SCAN at 500 eV (PAW, Γ point, dipole correction) then relaxed it for up to 12 steps, towards 0.12 eV/Å. Atoms tagged 0 stayed where the potentials put them, and those tagged 2 moved as one body. The undoped stacks' and crystalline oxides' values were calculated beforehand in the DFT code, with the same PAW files. A threshold shift is the vacuum step of a blank, which is the same stack with a layer of HfO₂, less this stack's. The blank's layer has as many cations as this one. What HSE06 adds to the blank is taken from a blank with eight. No cell was tested for whether bonds still join the silica to the hafnia.", "check_against_measurements": "At this dose the method failed its check. With La, Al and Y, mean shifts from the blank were 0.37 V off, where predicting no shift gives 0.29, though the three came out in the measured order. From the stack with no layer, which wasn't the check's zero, they were 0.20 V off. The measured values were interpolated or scaled from other doses, and the other elements and quantities are unchecked at this one. No measured shift was compared for Be. Measured with Mg alone, in other stacks: −0.2 V (Ritzenthaler et al., ICICDT 2015) and −0.5 V (Sato et al., VLSI Symposium 2008), both at unknown doses.", "limits": "There is no silicon channel, gate metal or fixed charge, and the layer was put at the interface by hand. The potentials have no explicit long-range electrostatics. PET-MAD's energies favour large dipoles more than r²SCAN's do, so it probably exaggerates differences between layers. The slab's free faces can set its gap. The melt's height is fixed by an assumed volume for each oxide, which the added thickness mostly repeats.", "note": "This is one small glass. Its step scatters from glass to glass by 0.6 to 1.2 V, depending on the layer, so only the mean of many is a prediction. A state's shares are as the DFT code divides it among the atoms, and another division would give other shares.", "zero_of_the_shifts": "The blank only adds HfO₂ to HfO₂, which should shift nothing, yet its vacuum step lies 0.41 ± 0.05 V from that of the stack with no layer, for an unknown cause. So the zero of these shifts is unsure by about that much, and those from the blank were mostly more negative than the measured ones. This layer's mean shift is negative from the blank and positive from the stack with no layer, so the calculation doesn't show which way it moves a threshold.", "threshold_shift_of_all_cells_V": {"mean": -0.399, "standard_error": 0.084, "cells": 128, "mean_from_the_stack_with_no_layer": 0.011}, "r2SCAN": {"vacuum_step_hafnia_less_silica_eV": 0.547, "slab_gap_eV": 3.325, "highest_filled_state_shares": {"O": 0.96, "Si": 0.0, "Hf": 0.04, "Mg": 0.0, "Be": 0.0}, "lowest_empty_state_shares": {"O": 0.65, "Si": 0.22, "Hf": 0.03, "Mg": 0.07, "Be": 0.03}, "threshold_shift_V": -2.402, "largest_force_left_eV_per_angstrom": 0.118, "dopants": {"Be": {"effective_coordination_number": 3.23, "oxygen_bond_angstrom": 1.579, "share_of_its_oxygens_on_Si": 0.47, "share_of_its_oxygens_on_Hf": 0.65}, "Mg": {"effective_coordination_number": 4.1, "oxygen_bond_angstrom": 2.013, "share_of_its_oxygens_on_Si": 0.52, "share_of_its_oxygens_on_Hf": 0.62}}, "Si_O_Si_bridges": 39, "oxygens_on_one_Si": 18, "O_O_bonds": 0}, "structure_from_the_learned_potentials": {"cell_angstrom": [10.5, 10.5, 29.0], "elements": "O O Si O O Si O Si Si O O O Si O O O O O O O O O O Si O O O O O Si Si O Si Si O O O O Si O O O O Si Si O Si Si Si O O Si Si O Si O O O Si O O O Si O Si O O Si O O O Si O O Hf O O O Hf O Hf O O O O O O Hf O O Hf O O O O O Hf O Hf O Hf O Hf O Hf Hf O Hf Hf Hf O Hf O O Hf O O Hf O Hf O Hf O O O O O O O O Hf Hf O Hf O O O O Hf O Hf O O O Mg O O O Be O Mg O Be O Mg Be Mg O O Mg O O Be Mg Be Be O O", "tags": "101110010000011110111100011001100101111000100010100000101101001000011010121221211211122112111121122211222212222121212122112212211112111222211212111111111111111111111111", "positions_angstrom": [[7.033, 8.085, 11.685], [4.267, 9.809, 8.988], [1.686, 5.013, 10.822], [0.695, 4.094, 17.76], [3.586, 7.778, 16.897], [1.011, 0.326, 6.941], [6.202, 9.382, 7.068], [1.817, 0.601, 12.195], [4.406, 6.244, 7.41], [1.91, 1.123, 5.839], [3.037, 5.492, 7.8], [6.726, 3.792, 5.38], [10.164, 8.204, 6.828], [9.285, 7.406, 10.559], [1.738, 9.736, 13.047], [3.357, 6.588, 14.018], [8.131, 1.951, 11.957], [7.624, 4.59, 7.798], [1.076, 6.392, 10.218], [4.937, 8.839, 13.037], [5.108, 2.29, 12.066], [2.248, 0.17, 10.711], [8.337, 10.475, 8.058], [10.288, 6.881, 9.37], [7.386, 8.302, 9.107], [1.874, 3.98, 9.567], [8.556, 10.078, 10.789], [5.408, 3.419, 7.662], [9.9, 5.67, 8.364], [3.917, 5.548, 12.922], [8.242, 5.804, 16.997], [10.489, 1.35, 7.646], [3.357, 1.663, 6.366], [8.484, 3.674, 14.837], [8.288, 2.269, 6.726], [0.366, 0.283, 15.112], [6.785, 7.431, 14.231], [8.84, 2.062, 14.916], [8.069, 8.491, 10.557], [9.252, 4.658, 5.876], [2.946, 2.609, 7.647], [0.332, 9.541, 6.215], [0.297, 1.146, 12.252], [2.288, 4.052, 7.975], [7.985, 3.82, 6.408], [8.599, 2.178, 9.362], [7.975, 1.132, 10.577], [4.647, 9.438, 7.447], [3.048, 0.314, 9.332], [0.233, 6.815, 6.193], [1.908, 10.267, 8.165], [6.268, 4.406, 8.651], [8.918, 1.454, 7.965], [4.84, 5.424, 6.044], [5.312, 2.164, 10.445], [10.433, 8.205, 8.442], [0.765, 4.319, 11.982], [6.045, 3.602, 10.047], [7.622, 9.087, 7.722], [6.128, 0.542, 14.556], [4.16, 0.255, 6.594], [5.475, 5.844, 8.618], [9.615, 1.0, 15.907], [4.175, 7.852, 7.2], [10.364, 5.351, 6.831], [8.543, 8.26, 6.669], [1.026, 4.237, 6.974], [6.017, 7.619, 12.855], [5.335, 6.182, 12.447], [4.233, 2.712, 5.45], [6.406, 0.983, 10.198], [5.255, 3.833, 6.065], [9.515, 4.157, 13.675], [6.633, 0.735, 23.56], [10.214, 2.546, 19.025], [6.636, 4.234, 23.57], [1.382, 0.733, 23.56], [4.25, 2.564, 18.435], [2.678, 9.475, 23.191], [8.558, 7.152, 16.13], [6.945, 6.117, 19.524], [9.403, 2.482, 21.801], [5.325, 0.788, 19.934], [10.323, 9.378, 17.702], [6.432, 2.367, 17.119], [9.075, 7.734, 23.612], [6.681, 5.981, 21.608], [6.389, 2.544, 19.27], [8.256, 2.941, 19.132], [6.678, 9.484, 21.603], [0.499, 5.894, 18.996], [10.136, 0.682, 19.958], [3.824, 9.352, 19.208], [8.859, 5.871, 18.498], [6.682, 2.491, 21.606], [3.698, 4.725, 16.229], [10.319, 8.348, 16.055], [1.43, 5.979, 21.608], [2.68, 2.478, 23.194], [6.634, 7.736, 23.561], [9.352, 9.411, 19.363], [3.857, 9.838, 15.017], [7.929, 9.481, 23.186], [4.15, 9.477, 21.801], [0.016, 0.732, 22.086], [7.93, 2.48, 23.19], [1.564, 8.137, 15.131], [7.93, 5.981, 23.193], [2.679, 5.976, 23.196], [0.015, 7.731, 22.087], [3.823, 7.728, 23.618], [2.368, 0.705, 15.294], [3.828, 4.227, 23.62], [3.834, 4.02, 13.612], [5.264, 7.729, 22.09], [10.478, 7.718, 19.904], [4.152, 5.979, 21.807], [6.774, 0.502, 16.558], [1.382, 7.728, 23.563], [0.019, 4.232, 22.091], [0.009, 4.295, 20.066], [3.338, 0.802, 18.942], [9.074, 0.729, 23.611], [9.401, 9.483, 21.795], [8.547, 10.287, 15.986], [3.822, 0.723, 23.614], [1.432, 2.488, 21.607], [6.656, 5.609, 17.395], [7.534, 0.07, 18.571], [2.907, 0.101, 17.104], [5.982, 9.383, 19.286], [5.269, 4.231, 22.094], [5.35, 7.377, 19.781], [2.622, 3.692, 17.79], [5.83, 4.379, 19.851], [4.155, 2.481, 21.807], [1.428, 9.479, 21.604], [9.078, 4.23, 23.614], [5.264, 0.729, 22.088], [0.613, 6.732, 17.029], [2.387, 6.475, 15.996], [1.385, 4.231, 23.568], [7.679, 8.104, 19.39], [9.402, 5.981, 21.804], [10.252, 9.912, 13.286], [10.044, 1.721, 17.212], [5.481, 9.661, 17.231], [1.514, 4.858, 14.711], [0.524, 4.634, 13.594], [3.932, 1.694, 9.734], [3.025, 8.48, 13.763], [6.893, 3.667, 14.52], [5.146, 9.934, 14.149], [1.809, 2.04, 18.863], [9.87, 2.856, 12.177], [8.158, 7.702, 14.668], [6.684, 2.028, 13.362], [2.559, 5.685, 18.592], [2.788, 1.561, 13.137], [3.588, 7.407, 18.84], [2.576, 2.577, 15.797], [9.377, 8.464, 14.161], [2.823, 3.977, 14.996], [5.746, 4.124, 16.262], [3.865, 2.654, 12.88], [3.968, 9.299, 16.674], [3.084, 5.399, 11.531], [8.746, 4.515, 16.176]]}, "structure_after_r2SCAN": {"cell_angstrom": [10.5, 10.5, 29.0], "elements": "O O Si O O Si O Si Si O O O Si O O O O O O O O O O Si O O O O O Si Si O Si Si O O O O Si O O O O Si Si O Si Si Si O O Si Si O Si O O O Si O O O Si O Si O O Si O O O Si O O Hf O O O Hf O Hf O O O O O O Hf O O Hf O O O O O Hf O Hf O Hf O Hf O Hf Hf O Hf Hf Hf O Hf O O Hf O O Hf O Hf O Hf O O O O O O O O Hf Hf O Hf O O O O Hf O Hf O O O Mg O O O Be O Mg O Be O Mg Be Mg O O Mg O O Be Mg Be Be O O", "tags": "101110010000011110111100011001100101111000100010100000101101001000011010121221211211122112111121122211222212222121212122112212211112111222211212111111111111111111111111", "positions_angstrom": [[6.992, 8.041, 11.656], [4.267, 9.809, 8.988], [1.658, 4.989, 10.801], [0.554, 4.061, 17.647], [3.467, 7.758, 16.785], [1.011, 0.326, 6.941], [6.202, 9.382, 7.068], [1.741, 0.602, 12.134], [4.406, 6.244, 7.41], [1.91, 1.123, 5.839], [3.037, 5.492, 7.8], [6.726, 3.792, 5.38], [10.164, 8.204, 6.828], [9.271, 7.39, 10.546], [1.64, 9.744, 12.988], [3.293, 6.563, 13.942], [8.064, 1.939, 11.927], [7.624, 4.59, 7.798], [1.084, 6.391, 10.197], [4.825, 8.83, 12.9], [5.085, 2.263, 12.031], [2.213, 0.144, 10.67], [8.337, 10.475, 8.058], [10.288, 6.881, 9.37], [7.386, 8.302, 9.107], [1.848, 3.96, 9.543], [8.527, 10.058, 10.793], [5.408, 3.419, 7.662], [9.9, 5.67, 8.364], [3.883, 5.514, 12.882], [8.112, 5.774, 16.901], [10.489, 1.35, 7.646], [3.357, 1.663, 6.366], [8.397, 3.7, 14.743], [8.288, 2.269, 6.726], [0.244, 0.283, 14.993], [6.643, 7.492, 14.205], [8.767, 2.082, 14.729], [8.046, 8.47, 10.568], [9.252, 4.658, 5.876], [2.946, 2.609, 7.647], [0.332, 9.541, 6.215], [0.226, 1.154, 12.138], [2.288, 4.052, 7.975], [7.985, 3.82, 6.408], [8.599, 2.178, 9.362], [7.952, 1.114, 10.559], [4.647, 9.438, 7.447], [3.046, 0.311, 9.332], [0.233, 6.815, 6.193], [1.908, 10.267, 8.165], [6.268, 4.406, 8.651], [8.918, 1.454, 7.965], [4.84, 5.424, 6.044], [5.308, 2.148, 10.427], [10.433, 8.205, 8.442], [0.696, 4.314, 11.921], [6.043, 3.591, 10.032], [7.622, 9.087, 7.722], [6.015, 0.509, 14.457], [4.16, 0.255, 6.594], [5.475, 5.844, 8.618], [9.477, 0.998, 15.761], [4.175, 7.852, 7.2], [10.364, 5.351, 6.831], [8.543, 8.26, 6.669], [1.026, 4.237, 6.974], [5.919, 7.618, 12.802], [5.294, 6.155, 12.391], [4.233, 2.712, 5.45], [6.395, 0.972, 10.128], [5.255, 3.833, 6.065], [9.412, 4.224, 13.582], [6.419, 0.698, 23.424], [10.04, 2.514, 18.901], [6.422, 4.197, 23.434], [1.168, 0.696, 23.425], [4.094, 2.51, 18.295], [2.463, 9.438, 23.056], [8.445, 7.116, 16.029], [6.783, 6.088, 19.414], [9.189, 2.446, 21.665], [5.168, 0.75, 19.801], [10.159, 9.358, 17.575], [6.276, 2.328, 16.995], [8.86, 7.698, 23.477], [6.467, 5.944, 21.473], [6.204, 2.531, 19.179], [8.071, 2.904, 18.986], [6.464, 9.448, 21.467], [0.349, 5.865, 18.909], [9.943, 0.651, 19.822], [3.668, 9.318, 19.094], [8.718, 5.851, 18.398], [6.468, 2.454, 21.471], [3.576, 4.693, 16.142], [10.205, 8.306, 15.952], [1.216, 5.942, 21.473], [2.466, 2.442, 23.058], [6.42, 7.699, 23.426], [9.188, 9.374, 19.24], [3.742, 9.812, 14.902], [7.715, 9.444, 23.051], [3.936, 9.44, 21.665], [-0.198, 0.696, 21.951], [7.716, 2.444, 23.055], [1.445, 8.081, 15.014], [7.716, 5.945, 23.058], [2.464, 5.94, 23.06], [-0.199, 7.695, 21.952], [3.609, 7.692, 23.483], [2.245, 0.677, 15.198], [3.614, 4.19, 23.485], [3.799, 3.991, 13.564], [5.05, 7.692, 21.955], [10.306, 7.682, 19.777], [3.938, 5.942, 21.672], [6.646, 0.466, 16.49], [1.167, 7.692, 23.428], [-0.196, 4.195, 21.955], [-0.185, 4.258, 19.931], [3.181, 0.76, 18.815], [8.86, 0.692, 23.476], [9.187, 9.446, 21.659], [8.408, 10.292, 15.814], [3.608, 0.687, 23.478], [1.218, 2.452, 21.472], [6.524, 5.571, 17.26], [7.396, -0.013, 18.43], [2.742, 0.049, 16.985], [5.821, 9.337, 19.185], [5.055, 4.194, 21.959], [5.177, 7.333, 19.643], [2.473, 3.654, 17.699], [5.632, 4.36, 19.715], [3.94, 2.444, 21.671], [1.214, 9.443, 21.469], [8.863, 4.193, 23.479], [5.049, 0.692, 21.953], [0.491, 6.717, 16.942], [2.266, 6.438, 15.936], [1.171, 4.194, 23.433], [7.513, 8.057, 19.296], [9.188, 5.945, 21.669], [10.148, 9.894, 13.2], [9.868, 1.727, 17.07], [5.309, 9.66, 17.125], [1.436, 4.833, 14.609], [0.426, 4.656, 13.519], [3.922, 1.693, 9.71], [2.911, 8.445, 13.685], [6.806, 3.689, 14.437], [5.029, 9.915, 14.042], [1.646, 1.993, 18.749], [9.794, 2.856, 12.161], [8.05, 7.693, 14.594], [6.644, 2.005, 13.358], [2.417, 5.662, 18.459], [2.726, 1.564, 13.032], [3.421, 7.393, 18.732], [2.459, 2.545, 15.676], [9.269, 8.426, 14.044], [2.736, 3.953, 14.923], [5.612, 4.087, 16.163], [3.824, 2.632, 12.825], [3.834, 9.279, 16.556], [3.073, 5.337, 11.475], [8.671, 4.49, 16.102]]}, "run_times": ["melt and quench of 2 cells with the learned potential PET-MAD, 64 runs (168 atoms): 2,767 to 6,503 s each on 4 vCPUs (AMD EPYC, Intel Xeon).", "r²SCAN relaxation, 128 runs (168 atoms): 121 to 727 s each on 16 vCPUs (AMD EPYC, Intel Xeon).", "HSE06 single point, 4 runs (168 atoms): 395 to 955 s each on 16 vCPUs (AMD EPYC, Intel Xeon)."]}